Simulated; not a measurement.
{"formula": "Cu2CdGeTe2Se2", "space_group": "C2", "property": "point defect", "of": {"defect": "N on Se's site"}, "method": {"name": "HSE06 supercell at one k-point, with the atoms held where r²SCAN+rVV10 left them after a search in PBEsol, and corrected for its size", "program": "VASP 6.6.1, with our DFT code for the band gap and the permittivities, and pydefect 0.10.1 for the correction"}, "notes": ["Charges from +1 to −1 were calculated, in a supercell of 48 atoms whose images lie 11.0 Å apart. There, at one mean-value k-point, away from Γ, VASP relaxed eight defect structures with PBEsol, and then, with r²SCAN+rVV10, the best at each charge that the defect held. A relaxation stops, often at its first step in the second functional, once it is predicted to gain under 4 meV more in the first or 8 meV in the second, and that gain is counted. One that runs out of steps may have up to 50 meV left. The size correction (after Kumagai and Oba) uses a static permittivity of 12.5 to 13.6 by axis, from our DFT code's perturbation theory with r²SCAN. That functional gives this crystal a direct gap of only 0.20 eV, so the permittivity is a rough one, from a coarse k-mesh that avoids the points of high symmetry.", "Only the nearest neighbours are listed, so longer bonds may be left out.", "A shallow level's depth isn't the hybrid's own, since the model takes its mass and permittivity from the study in r²SCAN.", "The remaining notes are on the crystal's structure and ground state.", "The ground state's two gaps alone don't show whether spin–orbit coupling has inverted the bands.", "r²SCAN+rVV10 puts Cu's and Ag's filled d levels too high, so such a compound's gap is typically 0.6 to 1.1 eV too narrow, and can close."], "structure": {"cell": {"a": 12.835, "b": 5.953, "c": 5.943, "beta": 116.65}, "sites": [["Cu", "4c", 0.2498, 0, 0.2764], ["Cd", "2a", 0, 0.4912, 0], ["Ge", "2b", 0, 0.0285, 0.5], ["Te", "4c", 0.1401, 0.7749, 0.8708], ["Se", "4c", 0.1336, 0.2421, 0.3976]], "relaxed_in": "r²SCAN+rVV10", "starting_structure": "a calculated one from the Open Quantum Materials Database"}, "values": {"host_band_gap_eV": 0.79, "stable_charges": [0, -1], "transition_levels": [{"charges": "0/-1", "above_valence_band_eV": 0.04, "below_conduction_band_eV": 0.75, "kind": "shallow acceptor"}]}, "ground_state": {"method": "r²SCAN+rVV10", "program": "our DFT code", "energy_above_hull_meV_per_atom": 21, "magnetic_order": "none"}, "notes_on_the_results": {"notes": ["VASP then ran HSE06 on two of the defect's structures and on the perfect cell, with the atoms held. Those are the states that were stable in r²SCAN or might become so, and the hybrid hasn't tested any other charge. The valence-band top is the perfect cell's highest level, moved by r²SCAN's step from its k-point to the true top, and the gap of 0.8 eV is HSE06's by our DFT code. These values leave out spin–orbit coupling, which narrows the ground state's gap by 0.07 eV.", "As the Fermi level rises through the gap, the defect's charge goes from 0 to −1. (0/−1) is shallow: no deeper state of its hole was found, and a hydrogen-like model with a calculated band mass of 0.49 free-electron masses binds it by roughly 0.038 eV. No positive state was found to be stable in the gap.", "Counting from the valence-band top, the study from r²SCAN+rVV10's energies, in the same gap, has (0/−1) shallow, about 0.038 eV from the valence-band top by a hydrogen-like model.", "At a charge of −1, it has 1 Ge at 1.84 Å, 2 Cu at 1.96 Å and 1 Cd at 2.23 Å, where Se had 2 Cu at 2.40 Å, 1 Ge at 2.42 Å and 1 Cd at 2.66 Å."], "on_the_method": {"known_error": "Only two deep acceptors' levels were checked, which were 0.06 and 0.13 eV deeper than measured."}}, "run_times": {"this_property": ["Our DFT code, r²SCAN single point, 2 runs (8 atoms): 12 s (48 k-points) and 20 s (200 k-points) on 4 vCPUs (AMD EPYC).", "Our DFT code, r²SCAN single point with band energies (8 atoms, 135 k-points, bands at 179 k-points): 12 s on 16 vCPUs (Intel Xeon).", "Our DFT code, r²SCAN single point with band energies (8 atoms, 135 k-points, bands at 5 k-points): 14 s on 4 vCPUs (AMD EPYC).", "Our DFT code, HSE06 single point with band energies, 2 runs (8 atoms, 75 k-points): 2.1 min (bands at 1 k-point) and 2.5 min (bands at 5 k-points) on 16 vCPUs (AMD EPYC).", "Our DFT code, HSE06 single point (8 atoms, 75 k-points): 99 s on 16 vCPUs (AMD EPYC).", "Our DFT code, r²SCAN single point with band energies (8 atoms, 5×5×5 k-mesh, bands at 4 k-points): 20 s on 4 vCPUs (AMD EPYC).", "Our DFT code, r²SCAN DFPT permittivity and Born charges with their ground state (8 atoms, 42 k-points): 3.2 min on 16 vCPUs (AMD EPYC).", "Our DFT code, r²SCAN DFPT Γ-point phonons with their ground state (8 atoms, 42 k-points): 15 min on 16 vCPUs (AMD EPYC).", "pydefect, finite-size charge corrections, 8 runs: 2 to 3 s each on 4 vCPUs (AMD EPYC), summing to 17 s.", "Its runs, timed or not, include those on the perfect crystal, and the semilocal search for the defect's structures."]}}